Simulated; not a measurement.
{"formula": "MoSCl", "space_group": "F-43m", "property": "orbital make-up of the electronic states", "method": {"name": "r²SCAN, with Löwdin's projections of the states", "program": "our DFT code", "known_error": "In our tests on 61 crystals, our DFT code and VASP agreed within 0.05 eV on a centre and 1 point on a share nine times in ten, but another choice of orbitals often changes a share by 10 to 60% of itself, and typically moves a centre by 0.1 eV, or by 0.3 for an early metal's d and 0.7 for a metal's p."}, "notes": ["Our DFT code projects the states on free atoms' orbitals, made orthogonal by Löwdin's method, and our own script averages over energy, so counts and shares are approximate.", "A shell's centre is the mean energy of the middle 80% of its filled states, over all its element's atoms, and its marks are the means around their 10% and 90% points. Its count includes its share of the bonds, so a formally empty shell has one too.", "Energies are from the valence-band top, and states are counted down to −17 eV. A shell may have gaps between its marks, so its centre is a mean and needn't be a level. Weight in a distant band can pull a mark far out, and the centre too.", "The shares of the highest filled and the lowest empty state are means over any states that are degenerate with them. Those within 0.3 eV can differ, since a flatter band nearby can outweigh that state.", "The rest of the states lies in shells that aren't named, such as most elements' outer s, or in no orbital, as between the atoms. Most metals' empty p shells aren't projected on, so their neighbours' counts and shares take in part of that weight."], "structure": {"cell": {"a": 9.759}, "sites": [["Mo", "16e", 0.1005, 0.1005, 0.1005], ["S", "16e", 0.8662, 0.8662, 0.8662], ["Cl", "16e", 0.3684, 0.3684, 0.3684]], "relaxed_in": "r²SCAN", "starting_structure": "a calculated one from the Materials Project"}, "values": {"filled_shells": {"Mo 4d": {"electrons_per_atom": 5.1, "centre_eV": -2.8, "lower_mark_eV": null, "upper_mark_eV": -0.1}, "S 3p": {"electrons_per_atom": 4.2, "centre_eV": -3.84, "lower_mark_eV": -5.9, "upper_mark_eV": -1.8}, "Cl 3p": {"electrons_per_atom": 5.4, "centre_eV": -4.43, "lower_mark_eV": -6.0, "upper_mark_eV": -2.8}}, "shares_within_0.3_eV_of_the_valence_band_top_percent": {"Mo 4d": 80, "S 3p": 13, "Cl 3p": 3, "the rest": 4}, "shares_within_0.3_eV_of_the_conduction_band_bottom_percent": {"Mo 4d": 79, "S 3p": 6, "Cl 3p": 6, "the rest": 9}, "shares_of_the_highest_filled_state_percent": {"Mo 4d": 82, "S 3p": 15, "Cl 3p": 1, "the rest": 3}, "shares_of_the_lowest_empty_state_percent": {"Mo 4d": 83, "S 3p": 5, "Cl 3p": 2, "the rest": 10}}, "ground_state": {"method": "r²SCAN", "program": "our DFT code", "energy_above_hull_meV_per_atom": 0, "magnetic_order": "none"}, "notes_on_the_results": {"notes": ["Part of Mo 4d lies far down, among the s bands, which pull its lower mark down to −7.6 eV, so that isn't given as a value.", "The remaining notes are on the crystal's structure and ground state.", "At its size, the gap in r²SCAN is typically 20 to 40% too narrow, by our tests, and can be under half the real one."]}, "run_times": {"this_property": ["Our DFT code, r²SCAN single point with density of states (12 atoms, 5×5×5 k-mesh, 10×10×10 k-mesh for the density of states): 18 s on 16 vCPUs (Intel Xeon)."]}}